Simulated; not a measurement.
{"material": "amorphous SiO₂/largely crystalline HfO₂ with an oxide layer of 50% C and 50% Ca", "family": "dipole layers between amorphous silica and largely crystalline hafnia", "design": {"dopant": "C", "codopant": "Ca", "share": 50}, "added_cations_1e14_per_cm2": {"C": 3.63, "Ca": 3.63}, "method": "Learned potentials made this structure. NEP89 quenched the two films, and PET-MAD relaxed them, and then, with every mass set to 25 u, melted the middle of the stack at 5000 K, held it at 3200 K for 4.5 ps, cooled it to 1400 K in 9 ps and then to 100 K, and relaxed it. r²SCAN at 500 eV (PAW, Γ point, dipole correction) then relaxed it for up to 12 steps, towards 0.12 eV/Å. Atoms tagged 0 stayed where the potentials put them, and those tagged 2 moved as one body. The undoped stacks' and crystalline oxides' values were calculated beforehand in the DFT code, with the same PAW files. A threshold shift is the vacuum step of a blank, which is the same stack with a layer of HfO₂, less this stack's. In trials with C alone, no chain of bonds joined the silica to the hafnia in 12 of 16 cells. The shift of such a cell is that of two separate faces with the oxide between them, and not of a bonded gate stack. About half of the carbon was free CO₂.", "check_against_measurements": "This method missed its check: for six elements, differences between mean shifts were 0.32 V off, where 0.25 was allowed and predicting no change gives 0.44. That supports a large change's direction, and not its size. The other quantities are unchecked. No measured shift was compared for C. No measured shift was compared for Ca.", "limits": "There is no silicon channel, gate metal or fixed charge, and the layer was put at the interface by hand. The potentials have no explicit long-range electrostatics. PET-MAD's energies favour large dipoles more than r²SCAN's do, so it probably exaggerates differences between layers. The slab's free faces can set its gap. The melt's height is fixed by an assumed volume for each oxide, which the added thickness mostly repeats.", "note": "This is one small glass. Its step scatters from glass to glass by 0.6 to 1.2 V, depending on the layer, so only the mean of many is a prediction. A state's shares are as the DFT code divides it among the atoms, and another division would give other shares.", "zero_of_the_shifts": "The blank only adds HfO₂ to HfO₂, which should shift nothing, yet its vacuum step lies 0.26 ± 0.05 V from that of the stack with no layer, for an unknown cause. So the zero of these shifts is unsure by about that much, and those from the blank were mostly more negative than the measured ones.", "threshold_shift_of_all_cells_V": {"mean": -0.777, "standard_error": 0.092, "cells": 124, "mean_from_the_stack_with_no_layer": -0.517}, "r2SCAN": {"vacuum_step_hafnia_less_silica_eV": -0.648, "slab_gap_eV": 4.204, "highest_filled_state_shares": {"O": 0.95, "Si": 0.0, "Hf": 0.01, "Ca": 0.01, "C": 0.03}, "lowest_empty_state_shares": {"O": 0.41, "Si": 0.0, "Hf": 0.59, "Ca": 0.0, "C": 0.0}, "threshold_shift_V": -0.703, "largest_force_left_eV_per_angstrom": 0.422, "dopants": {"C": {"effective_coordination_number": 2.51, "oxygen_bond_angstrom": 1.243, "share_of_its_oxygens_on_Si": 0.09, "share_of_its_oxygens_on_Hf": 0.36}, "Ca": {"effective_coordination_number": 4.66, "oxygen_bond_angstrom": 2.28, "share_of_its_oxygens_on_Si": 0.47, "share_of_its_oxygens_on_Hf": 0.37}}, "Si_O_Si_bridges": 45, "oxygens_on_one_Si": 6, "O_O_bonds": 0}, "structure_from_the_learned_potentials": {"cell_angstrom": [10.5, 10.5, 29.0], "elements": "O O O O Si O O Si O Si O Si O O O O O Si Si O O Si Si Si O Si O O O Si O O O Si Si O O O Si O Si O O Si O Si O O Si O O O O O Si O O O O O O Si O Si Si O O O Si O O Si O O Hf O O O O O Hf O Hf Hf O O O Hf Hf O Hf Hf O O Hf Hf O O O O O O O O O Hf O O Hf Hf O O O O O O O Hf O O O Hf Hf Hf O Hf Hf O O O Hf O O O Hf O O O Hf O Hf O Hf O O O Ca C C O Ca O O O Ca O O Ca O O C O O C", "tags": "11101010110011101010101001111111010100000111000000000001100111001111000111221212221211212222211111112212122121221211212111211122221221122111212211111111111111111111", "positions_angstrom": [[2.586, 5.742, 11.298], [7.838, 8.348, 9.459], [5.63, 6.295, 18.33], [5.884, 2.443, 5.318], [0.782, 1.786, 11.32], [0.564, 1.267, 5.233], [7.392, 1.612, 11.7], [8.22, 1.629, 8.118], [10.4, 5.631, 11.289], [3.951, 5.388, 10.297], [4.979, 0.571, 7.084], [3.121, 4.092, 7.501], [9.852, 2.281, 11.916], [0.523, 9.338, 9.524], [1.149, 7.971, 11.702], [8.508, 2.124, 5.079], [9.311, 9.209, 11.535], [9.2, 8.319, 5.696], [1.546, 8.331, 8.781], [8.0, 7.351, 5.09], [5.67, 0.58, 9.924], [5.835, 0.018, 8.337], [7.984, 8.405, 11.065], [1.862, 1.843, 8.596], [3.276, 1.653, 5.45], [4.382, 7.897, 8.815], [8.534, 2.132, 9.576], [3.324, 4.913, 8.883], [8.21, 4.202, 11.165], [1.211, 6.514, 10.935], [8.054, 6.867, 11.584], [1.222, 6.842, 9.353], [7.012, 6.582, 7.367], [8.832, 5.649, 10.803], [3.934, 6.487, 5.988], [3.056, 8.754, 9.276], [9.583, 1.3, 7.315], [5.411, 6.386, 5.294], [4.66, 1.943, 6.268], [0.157, 7.94, 5.046], [6.974, 6.236, 5.765], [1.018, 0.15, 11.708], [3.176, 1.683, 9.456], [8.488, 2.613, 11.093], [1.915, 0.639, 7.504], [9.534, 1.0, 5.712], [1.792, 3.168, 7.633], [2.84, 7.321, 5.129], [8.152, 7.243, 8.327], [7.395, 0.229, 7.93], [2.162, 9.77, 5.243], [4.149, 7.168, 7.43], [7.429, 4.682, 5.447], [3.195, 5.057, 6.213], [1.643, 8.293, 5.626], [5.256, 0.639, 12.575], [4.704, 6.83, 9.981], [9.048, 9.944, 5.444], [7.467, 2.858, 7.36], [8.756, 5.99, 9.212], [4.751, 4.395, 11.195], [6.376, 0.42, 11.399], [4.41, 3.12, 7.357], [1.981, 0.748, 5.859], [5.686, 1.125, 14.16], [0.642, 1.885, 9.703], [5.533, 8.962, 8.529], [2.054, 2.398, 12.023], [7.337, 3.072, 5.752], [9.196, 7.953, 7.299], [1.437, 8.235, 7.223], [0.357, 9.285, 11.139], [7.508, 0.629, 19.881], [0.433, 8.596, 20.324], [2.182, 0.517, 23.526], [0.429, 6.916, 23.95], [5.701, 3.414, 18.332], [2.185, 9.764, 21.941], [3.978, 3.367, 20.274], [5.683, 9.771, 21.938], [9.181, 0.518, 23.524], [5.682, 7.244, 22.139], [9.188, 9.942, 19.88], [5.682, 0.521, 23.522], [8.965, 3.318, 18.244], [8.438, 4.98, 14.141], [5.682, 1.994, 22.132], [7.331, 2.184, 18.547], [7.433, 8.358, 22.422], [7.433, 4.476, 23.895], [5.682, 5.77, 23.527], [0.434, 3.103, 22.424], [3.933, 4.475, 23.898], [0.428, 3.427, 20.26], [7.488, 7.292, 18.612], [2.147, 4.702, 19.815], [2.167, 6.183, 18.277], [9.35, 7.538, 15.486], [4.003, 8.629, 20.254], [7.16, 1.612, 14.399], [0.432, 4.473, 23.895], [9.183, 7.239, 22.129], [0.315, 0.551, 19.614], [7.435, 6.918, 23.949], [7.45, 5.838, 20.045], [7.433, 3.108, 22.421], [2.182, 7.236, 22.136], [9.774, 3.347, 15.1], [3.931, 8.356, 22.426], [9.197, 4.66, 19.786], [7.432, 9.726, 23.897], [0.431, 9.723, 23.892], [7.407, 3.343, 20.312], [2.182, 1.986, 22.134], [4.54, 2.373, 14.19], [3.846, 0.674, 19.92], [3.93, 6.916, 23.954], [5.672, 4.795, 19.84], [9.183, 1.99, 22.134], [9.212, 6.155, 18.274], [3.892, 5.903, 20.128], [3.856, 7.305, 18.713], [3.932, 3.107, 22.423], [6.549, 10.008, 16.644], [2.142, 8.62, 18.382], [2.098, 10.056, 19.74], [2.182, 5.767, 23.527], [5.682, 4.522, 21.94], [3.932, 1.666, 23.95], [3.934, 9.725, 23.899], [3.945, 2.214, 18.486], [7.431, 1.668, 23.947], [9.18, 9.767, 21.939], [2.367, 3.438, 18.284], [5.621, 10.055, 19.817], [9.183, 4.516, 21.938], [0.432, 1.665, 23.953], [0.421, 5.909, 20.105], [0.418, 7.309, 18.702], [7.356, 8.582, 20.249], [9.182, 5.769, 23.521], [0.7, 0.905, 16.353], [0.433, 8.353, 22.421], [2.184, 4.515, 21.942], [2.374, 0.757, 17.858], [6.816, 9.374, 11.605], [9.175, 0.956, 15.16], [9.096, 4.172, 14.625], [8.393, 8.243, 15.682], [2.519, 10.172, 15.87], [0.473, 2.283, 18.176], [7.358, 7.949, 16.519], [8.154, 9.438, 15.175], [3.245, 3.911, 15.107], [3.335, 3.975, 12.804], [4.18, 2.31, 16.376], [5.336, 10.407, 15.164], [3.383, 0.594, 11.193], [9.218, 8.668, 18.376], [8.02, 0.824, 17.127], [1.868, 0.383, 16.589], [5.642, 0.84, 18.11], [5.688, 8.828, 18.18], [3.946, 2.91, 15.312]]}, "structure_after_r2SCAN": {"cell_angstrom": [10.5, 10.5, 29.0], "elements": "O O O O Si O O Si O Si O Si O O O O O Si Si O O Si Si Si O Si O O O Si O O O Si Si O O O Si O Si O O Si O Si O O Si O O O O O Si O O O O O O Si O Si Si O O O Si O O Si O O Hf O O O O O Hf O Hf Hf O O O Hf Hf O Hf Hf O O Hf Hf O O O O O O O O O Hf O O Hf Hf O O O O O O O Hf O O O Hf Hf Hf O Hf Hf O O O Hf O O O Hf O O O Hf O Hf O Hf O O O Ca C C O Ca O O O Ca O O Ca O O C O O C", "tags": "11101010110011101010101001111111010100000111000000000001100111001111000111221212221211212222211111112212122121221211212111211122221221122111212211111111111111111111", "positions_angstrom": [[2.527, 5.733, 11.288], [7.802, 8.349, 9.449], [4.853, 5.809, 18.276], [5.884, 2.443, 5.318], [0.717, 1.789, 11.31], [0.564, 1.267, 5.233], [7.29, 1.64, 11.756], [8.22, 1.629, 8.118], [10.333, 5.642, 11.297], [3.908, 5.384, 10.314], [4.979, 0.571, 7.084], [3.121, 4.092, 7.501], [9.786, 2.281, 11.887], [0.459, 9.315, 9.505], [1.091, 7.969, 11.677], [8.508, 2.124, 5.079], [9.244, 9.198, 11.53], [9.2, 8.319, 5.696], [1.502, 8.311, 8.784], [8.0, 7.351, 5.09], [5.66, 0.603, 9.902], [5.835, 0.018, 8.337], [7.908, 8.408, 11.061], [1.862, 1.843, 8.596], [3.276, 1.653, 5.45], [4.349, 7.895, 8.824], [8.469, 2.099, 9.599], [3.314, 4.91, 8.883], [8.139, 4.205, 11.178], [1.152, 6.502, 10.93], [7.964, 6.867, 11.576], [1.17, 6.824, 9.343], [7.012, 6.582, 7.367], [8.767, 5.652, 10.816], [3.934, 6.487, 5.988], [3.009, 8.74, 9.289], [9.583, 1.3, 7.315], [5.411, 6.386, 5.294], [4.66, 1.943, 6.268], [0.157, 7.94, 5.046], [6.974, 6.236, 5.765], [0.923, 0.146, 11.682], [3.182, 1.683, 9.438], [8.404, 2.611, 11.109], [1.915, 0.639, 7.504], [9.534, 1.0, 5.712], [1.792, 3.168, 7.633], [2.84, 7.321, 5.129], [8.152, 7.243, 8.327], [7.395, 0.229, 7.93], [2.162, 9.77, 5.243], [4.149, 7.168, 7.43], [7.429, 4.682, 5.447], [3.195, 5.057, 6.213], [1.643, 8.293, 5.626], [5.07, 0.58, 12.499], [4.657, 6.831, 9.995], [9.048, 9.944, 5.444], [7.467, 2.858, 7.36], [8.734, 5.993, 9.221], [4.706, 4.407, 11.23], [6.284, 0.442, 11.407], [4.41, 3.12, 7.357], [1.981, 0.748, 5.859], [5.269, 0.921, 14.156], [0.628, 1.872, 9.683], [5.492, 8.971, 8.544], [2.008, 2.379, 11.991], [7.337, 3.072, 5.752], [9.196, 7.953, 7.299], [1.437, 8.235, 7.223], [0.286, 9.274, 11.123], [6.739, 0.141, 19.854], [-0.344, 8.102, 20.268], [1.407, 0.015, 23.472], [-0.346, 6.413, 23.896], [4.943, 2.939, 18.274], [1.41, 9.262, 21.888], [3.215, 2.874, 20.213], [4.908, 9.269, 21.885], [8.406, 0.016, 23.47], [4.907, 6.742, 22.085], [8.426, 9.449, 19.829], [4.907, 0.019, 23.469], [8.2, 2.824, 18.204], [7.14, 4.405, 14.823], [4.907, 1.492, 22.079], [6.569, 1.702, 18.526], [6.658, 7.856, 22.368], [6.658, 3.973, 23.842], [4.907, 5.268, 23.473], [-0.342, 2.601, 22.37], [3.158, 3.972, 23.845], [-0.344, 2.93, 20.2], [6.716, 6.808, 18.551], [1.368, 4.2, 19.764], [1.387, 5.672, 18.227], [8.646, 7.098, 15.426], [3.238, 8.134, 20.184], [6.728, 1.399, 14.46], [-0.343, 3.971, 23.842], [8.408, 6.737, 22.076], [-0.438, 0.046, 19.542], [6.66, 6.416, 23.895], [6.676, 5.354, 19.983], [6.658, 2.605, 22.368], [1.407, 6.734, 22.082], [8.944, 3.005, 15.277], [3.156, 7.854, 22.372], [8.425, 4.175, 19.735], [6.657, 9.223, 23.843], [-0.344, 9.221, 23.839], [6.628, 2.854, 20.26], [1.407, 1.484, 22.081], [4.149, 2.175, 14.21], [3.102, 0.184, 19.872], [3.155, 6.414, 23.9], [4.899, 4.313, 19.789], [8.408, 1.487, 22.081], [8.438, 5.652, 18.213], [3.113, 5.412, 20.079], [3.072, 6.79, 18.655], [3.156, 2.605, 22.37], [5.854, 9.561, 16.605], [1.365, 8.123, 18.333], [1.349, 9.552, 19.695], [1.407, 5.265, 23.474], [4.906, 4.02, 21.887], [3.156, 1.164, 23.896], [3.158, 9.222, 23.845], [3.196, 1.734, 18.43], [6.656, 1.166, 23.894], [8.405, 9.265, 21.885], [1.596, 2.93, 18.241], [4.865, 9.563, 19.769], [8.408, 4.014, 21.884], [-0.343, 1.162, 23.9], [-0.356, 5.417, 20.053], [-0.356, 6.81, 18.647], [6.593, 8.086, 20.195], [8.407, 5.267, 23.468], [0.078, 0.444, 16.252], [-0.342, 7.85, 22.367], [1.409, 4.013, 21.889], [1.676, 0.243, 17.803], [6.755, 9.398, 11.6], [8.584, 0.475, 15.208], [8.022, 3.697, 15.056], [7.687, 7.803, 15.625], [1.87, 9.658, 15.824], [-0.29, 1.782, 18.127], [6.642, 7.5, 16.439], [7.467, 9.008, 15.128], [2.944, 3.767, 15.148], [3.282, 3.954, 12.836], [3.402, 1.897, 16.295], [4.806, 10.158, 15.041], [3.262, 0.501, 11.13], [8.45, 8.171, 18.325], [7.341, 0.303, 17.149], [1.224, -0.11, 16.531], [4.903, 0.369, 18.043], [4.984, 8.356, 18.118], [3.448, 2.654, 15.314]]}, "run_times": ["melt and quench of 2 cells with the learned potential PET-MAD, 64 runs (164 atoms): 2,156 to 4,932 s each on 4 vCPUs (AMD EPYC, Intel Xeon).", "r²SCAN relaxation, 125 runs (164 atoms): 141 to 1,114 s each on 16 vCPUs (AMD EPYC, Intel Xeon).", "HSE06 single point, 4 runs (164 atoms): 451 to 696 s each on 16 vCPUs (AMD EPYC)."]}